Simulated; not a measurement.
{"formula": "MgGa2VO6", "space_group": "P1", "property": "band gap and magnetic moments under pressure", "method": {"name": "r²SCAN+U (U = 1 eV on V), from cells of slightly less and more volume with the shape and atoms relaxed, at 0 K", "program": "dft", "known_error": "In our tests of r²SCAN on nine mostly stiff crystals without moments, the gap's dE/d ln V was on average 1.0 eV from the measured one and its dE/dP 7 meV per GPa, though a soft crystal's error per GPa can be many times that, and those tests say nothing of a magnet's slopes."}, "notes": ["The remaining notes are on the crystal's structure and ground state.", "r²SCAN+U can choose the wrong magnetic order, or give one to a crystal that really has none.", "A U can give moments to a compound with one d electron that really has none, as it does the metal SrVO₃, and VO₂, whose ions really pair."], "caution": "The crystal's structure or ground state is in some doubt; see the notes after the results.", "structure": {"cell": {"a": 4.941, "b": 5.034, "c": 5.33, "alpha": 62.17, "beta": 89.59, "gamma": 60.98}, "sites": [["Mg", "1a", 0, 0, 0], ["Ga", "1a", 0.2962, 0.4176, 0.8699], ["Ga", "1a", 0.7804, 0.4417, 0.359], ["V", "1a", 0.496, 0.0052, 0.4866], ["O", "1a", 0.1, 0.4988, 0.1861], ["O", "1a", 0.2354, 0.8952, 0.6829], ["O", "1a", 0.4109, 0.912, 0.1849], ["O", "1a", 0.5957, 0.2131, 0.6777], ["O", "1a", 0.6891, 0.2236, 0.1905], ["O", "1a", 0.8955, 0.5395, 0.6672]], "relaxed_in": "r²SCAN+U (U = 1 eV on V)", "starting_structure": "a calculated one from the Alexandria database"}, "values": {"gap_slope_with_pressure_meV_per_GPa": -9.3, "gap_slope_with_log_volume_eV": 1.85, "least_direct_gap_slope_with_log_volume_eV": 1.65, "log_moment_slope_with_log_volume": 0.39, "hydrostatic_bulk_modulus_GPa": 198}, "ground_state": {"method": "r²SCAN+U", "program": "dft", "energy_above_hull_meV_per_atom": 63, "band_gap_eV": 1.32, "magnetic_order": "ferromagnetic", "kind_of_order_is_decided_in_this_method": false}, "notes_on_the_results": {"notes": ["With 2% less and more volume (steps of 0.02 in ln V), and the shape and atoms relaxed, in the same magnetic order, the pressure changes by +4.16 and −3.76 GPa, which is a bulk modulus of 198 GPa. Each 1% of volume changes a by 0.23%, b by 0.34% and c by 0.31%, and the angles too.", "The r²SCAN+U gap changes by −37 meV when squeezed and by +37 meV when stretched, so dE/d ln V is 1.85 eV and dE/dP is −9.3 meV per GPa.", "The least direct gap changes by −32 meV when squeezed and by +34 meV when stretched, so its dE/d ln V is 1.65 eV and its dE/dP is −8.3 meV per GPa.", "The integral of the spin density's size, which is 0.12 μB per atom, changes by −0.75% when squeezed and by +0.80% when stretched, so d ln m/d ln V is 0.39. The net moment doesn't change.", "The remaining notes are on the crystal's structure and ground state.", "The magnetic order is undecided, since the lowest states are too close to rank with confidence.", "The gap depends on the order: in r²SCAN+U and on the same k-points, another state, with opposed spins and no net moment, has a gap that is 0.12 eV wider."]}, "run_times": {"this_property": ["r²SCAN+U relaxation in a fixed cell, 9 runs (10 atoms, 448 k-points, spin-polarised): from 30 s (1 step) to 2.4 min (5 steps) on 16 vCPUs, summing to 11 min.", "r²SCAN+U single point with band energies, 3 runs (10 atoms, 448 k-points, spin-polarised): from 22 s (bands at 158 k-points) to 32 s (bands at 116 k-points) on 16 vCPUs (AMD EPYC), summing to 84 s.", "Together these used 3.3 vCPU-hours."]}}